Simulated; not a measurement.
{"formula": "C13H14N2O6S", "space_group": "P-1", "property": "effective masses", "method": {"name": "r²SCAN+rVV10 without spin–orbit coupling or phonons, as the bare bands' conductivity masses, averaged over each edge's carriers at 300 K", "program": "The DFT code and BoltzTraP2 26.3.1"}, "notes": ["A carrier's mass is the harmonic mean over directions.", "The distance to the next band is the least at one k-point, among the states within 0.1 eV of the edge.", "A density-of-states mass gives the effective density of states at 300 K, and can lie under the conductivity mass where a band isn't parabolic.", "Values are capped at 50 mₑ. A heavier mass is only rough, and the interpolation's noise can make it far too light.", "Coordinates of k are in the reciprocal axes of the conventional cell.", "The remaining notes are on the crystal's structure and ground state.", "In a crystal of molecules, the gap in r²SCAN+rVV10 was typically 35 to 45% narrower than by G₀W₀ in our tests."], "structure": {"cell": {"a": 6.996, "b": 9.077, "c": 10.402, "alpha": 84.12, "beta": 81.83, "gamma": 77.63}, "sites": [["C", "2i", 0.0067, 0.3561, 0.4688], ["C", "2i", 0.057, 0.2006, 0.7739], ["C", "2i", 0.0608, 0.3439, 0.8058], ["C", "2i", 0.1741, 0.5541, 0.4906], ["C", "2i", 0.181, 0.4082, 0.4586], ["C", "2i", 0.2303, 0.1062, 0.7223], ["C", "2i", 0.2381, 0.3949, 0.7866], ["C", "2i", 0.3011, 0.0439, 0.0476], ["C", "2i", 0.3692, 0.9045, 0.9956], ["C", "2i", 0.4033, 0.941, 0.3513], ["C", "2i", 0.4112, 0.3017, 0.7367], ["C", "2i", 0.41, 0.1571, 0.7036], ["C", "2i", 0.4327, 0.1376, 0.0513], ["H", "2i", 0.0408, 0.793, 0.6526], ["H", "2i", 0.0739, 0.5842, 0.1539], ["H", "2i", 0.0801, 0.8389, 0.2166], ["H", "2i", 0.0749, 0.8516, 0.4947], ["H", "2i", 0.1593, 0.143, 0.4222], ["H", "2i", 0.1469, 0.0795, 0.0851], ["H", "2i", 0.2123, 0.2985, 0.1405], ["H", "2i", 0.2698, 0.8288, 0.9918], ["H", "2i", 0.3208, 0.3358, 0.4274], ["H", "2i", 0.3078, 0.5977, 0.485], ["H", "2i", 0.3617, 0.9192, 0.6618], ["H", "2i", 0.3728, 0.3747, 0.0376], ["H", "2i", 0.4409, 0.2972, 0.1796], ["H", "2i", 0.4502, 0.6602, 0.2785], ["O", "2i", 0.0465, 0.6702, 0.8214], ["O", "2i", 0.2213, 0.9686, 0.6914], ["O", "2i", 0.2506, 0.8874, 0.3758], ["O", "2i", 0.2988, 0.5592, 0.9615], ["O", "2i", 0.3937, 0.6338, 0.7345], ["O", "2i", 0.4083, 0.0777, 0.3685], ["N", "2i", 0.0133, 0.2034, 0.435], ["N", "2i", 0.3607, 0.2838, 0.106], ["S", "2i", 0.2446, 0.5768, 0.8285]], "relaxed_in": "r²SCAN+rVV10", "starting_structure": "a measured one from the Crystallography Open Database"}, "values": {"electron_mass_mₑ": 7.1, "electron_masses_by_direction_mₑ": {"at 6° from c": 3.3, "at 18° from [1−10]": 11, "at 12° from [110]": 32}, "electron_density_of_states_mass_mₑ": 6.6, "effective_density_of_conduction_states_at_300_K_per_cm3": 4.3e+20, "conduction_bottom_at": "zone-boundary point k = (0.5, 0.5, 0)", "distance_to_the_next_conduction_band_eV": 0.06, "hole_mass_mₑ": 13, "hole_masses_by_direction_mₑ": {"at 23° from the normal to the ac plane": 6.6, "at 10° from [111]": 14, "at 17° from [10−1]": "over 50"}, "hole_density_of_states_mass_mₑ": 8.1, "effective_density_of_valence_states_at_300_K_per_cm3": 5.8e+20, "valence_top_at": "zone-boundary point k = (0.5, 0, 0.5)", "distance_to_the_next_valence_band_eV": 0.04}, "ground_state": {"method": "r²SCAN+rVV10", "program": "dft", "energy_above_hull_meV_per_atom": 169, "magnetic_order": "none"}, "notes_on_the_results": {"notes": ["Holes, whose edge lies at the zone-boundary point k = (0.5, 0, 0.5): 6.56 mₑ at 23° from the normal to the ac plane, 14.5 at 10° from [111] and 86 at 17° from [10−1], with a harmonic mean of 12.9. Their density-of-states mass, with all bands and valleys, is 8.11 mₑ. At the edge's own wavevector, the next band lies 0.15 eV lower. Among the states within 0.1 eV of the edge, that vertical distance falls to about 0.04 eV."], "on_the_method": {"known_error": "We have no test on crystals of molecules or on bands as narrow as its electrons' and holes', whose masses depend strongly on the functional, and whose real carriers often hop as small polarons."}}, "run_times": {"this_property": ["r²SCAN+rVV10 single point with band energies, 4 runs (72 atoms, 18 k-points): from 27 s (bands at 46 k-points) to 2.0 min (bands at 297 k-points) on 16 vCPUs, summing to 4.9 min.", "BoltzTraP2, band interpolation and Boltzmann transport (72 atoms, 6 bands, 303 irreducible k-points): 2 s on 4 vCPUs (AMD EPYC).", "Together these used 78 vCPU-minutes."]}}